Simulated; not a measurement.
{"formula": "CaThSi2O7", "space_group": "C2", "property": "effective masses", "method": {"name": "r²SCAN without spin–orbit coupling or phonons, as the bare bands' conductivity masses, averaged over each edge's carriers at 300 K", "program": "The DFT code and BoltzTraP2 26.3.1"}, "notes": ["A carrier's mass is the harmonic mean over directions.", "The distance to the next band is the least at one k-point, among the states within 0.1 eV of the edge.", "In reality an actinide's 5f bands are much changed by spin–orbit coupling and by correlation, which are left out, so the figures for any edge that is made of them are only a rough guide.", "Coordinates of k are in the reciprocal axes of the conventional cell.", "The remaining notes are on the crystal's structure and ground state.", "The gap in r²SCAN is typically 20 to 30% too narrow, by our tests."], "caution": "Some of these results are doubtful; see the notes after them.", "structure": {"cell": {"a": 7.049, "b": 9.202, "c": 4.781, "beta": 101.44}, "sites": [["Ca", "2a", 0, 0, 0], ["Th", "2a", 0, 0.6111, 0], ["Si", "4c", 0.2144, 0.3033, 0.4159], ["O", "2b", 0, 0.3031, 0.5], ["O", "4c", 0.1279, 0.8023, 0.2861], ["O", "4c", 0.2297, 0.4491, 0.228], ["O", "4c", 0.24, 0.1581, 0.2308]], "relaxed_in": "r²SCAN", "starting_structure": "a calculated one from the Alexandria database"}, "values": {"electron_mass_mₑ": 0.65, "electron_masses_by_direction_mₑ": {"at 12° from c": 0.53, "along b": 0.73, "at 12° from the normal to the bc plane": 0.75}, "electron_density_of_states_mass_mₑ": 0.64, "effective_density_of_conduction_states_at_300_K_per_cm3": 1.3e+19, "conduction_bottom_at": "Γ", "distance_to_the_next_conduction_band_eV": 0.75, "hole_mass_mₑ": 4.4, "hole_masses_by_direction_mₑ": {"along b": 3.3, "at 8° from the normal to the ab plane": 4.8, "at 8° from a": 5.9}, "hole_density_of_states_mass_mₑ": 5.4, "effective_density_of_valence_states_at_300_K_per_cm3": 3.1e+20, "valence_top_at": "zone-boundary point k = (0, 0, 0.5)", "distance_to_the_next_valence_band_eV": 0.04}, "ground_state": {"method": "r²SCAN", "program": "dft", "energy_above_hull_meV_per_atom": 46, "magnetic_order": "none"}, "notes_on_the_results": {"on_the_method": {"known_error": "We have no test on bands as narrow as its holes', whose masses depend strongly on the functional, and whose real carriers often hop as small polarons."}}, "run_times": {"this_property": ["r²SCAN single point with band energies (11 atoms, 75 k-points, bands at 116 k-points): 26 s on 4 vCPUs (Intel Xeon).", "r²SCAN single point with band energies, 4 runs (11 atoms, 75 k-points): from 6 s (bands at 172 k-points) to 29 s (bands at 320 k-points) on 16 vCPUs, summing to 63 s.", "BoltzTraP2, band interpolation and Boltzmann transport (11 atoms, 5 bands, 544 irreducible k-points): 7 s on 4 vCPUs (AMD EPYC).", "Together these used 19 vCPU-minutes."]}}